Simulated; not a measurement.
{"formula": "BiPdSbO6", "space_group": "P312", "property": "electronic permittivity and Born charges", "method": {"name": "HSE06 perturbation theory, with the ions held, on the structure from r²SCAN", "program": "dft", "known_error": "In our tests of HSE06 on 19 crystals without moments, the electronic permittivity was typically 2% from the measured one, and at worst 35% too low."}, "notes": ["The indices and the reflectance, at normal incidence, hold well below the gap and above the vibrations, and the polarisability is by Clausius and Mossotti's relation. A single permittivity is a mean over directions, and the single index and the reflectance follow from the mean electronic permittivity. The principal indices are listed lowest first, and the birefringence is their spread.", "Tensors have x along a and y in the plane of a and b, and a Born tensor is that of the atom at its site's listed position, with a row for each direction of the field.", "The structure's stability wasn't tested in HSE06.", "The values leave out spin–orbit coupling.", "The remaining notes are on the crystal's structure and ground state.", "In our tests on compounds of Rh, Ir, Pd, Pt or Au with oxygen or a halogen, the gap in r²SCAN was typically 30 to 50% narrower than HSE06's, which may itself be too wide.", "With spin–orbit coupling a gap in r²SCAN is usually too narrow, so it needn't be nearer the real one than the gap without."], "caution": "Some of these results are doubtful; see the notes after them.", "values": {"electronic_permittivity": 6.04, "refractive_index": 2.46, "principal_refractive_indices": [2.363, 2.503, 2.503], "birefringence": 0.14, "reflectance_below_the_gap": 0.178, "electronic_polarisability_Å3_per_formula_unit": 17.8, "electronic_permittivity_tensor": [[6.26, 0, 0], [0, 6.26, 0], [0, 0, 5.58]], "born_charges_e": [{"site": "Bi", "mean": 5.59, "tensor": [[5.0, 0, 0], [0, 5.0, 0], [0, 0, 6.77]]}, {"site": "Pd", "mean": 3.03, "tensor": [[3.35, 0, 0], [0, 3.35, 0], [0, 0, 2.41]]}, {"site": "Sb", "mean": 4.89, "tensor": [[5.83, 0, 0], [0, 5.83, 0], [0, 0, 3.01]]}, {"site": "O", "mean": -2.25, "tensor": [[-2.1, -0.23, 0.3], [-0.36, -2.62, -1.29], [0.32, -1.35, -2.03]]}]}, "structure": {"cell": {"a": 5.238, "c": 4.995}, "sites": [["Bi", "1a", 0, 0, 0], ["Pd", "1d", "1/3", "2/3", 0.5], ["Sb", "1f", "2/3", "1/3", 0.5], ["O", "6l", -0.001, 0.364, 0.2809]], "relaxed_in": "r²SCAN", "starting_structure": "a calculated one, made by putting other elements into a structure from the Materials Project or the Crystallography Open Database and relaxing it with the learned potential PET-OMat"}, "ground_state": {"method": "r²SCAN", "program": "dft", "energy_above_hull_meV_per_atom": 0, "magnetic_order": "none"}, "notes_on_the_results": {"notes": ["Where the gap without exact exchange is narrow or closed, as it is here, HSE06's electronic permittivity can be far off. In our test on PbS, as HSE06 relaxed it, it was 24% too low."]}, "run_times": {"this_property": ["HSE06 single point (9 atoms, 4×4×4 k-mesh): 15 s on 16 vCPUs (AMD EPYC).", "HSE06 DFPT permittivity and Born charges with their ground state (9 atoms, 4×4×4 k-mesh, further k-points of its own for the field's response): 49 s on 16 vCPUs (AMD EPYC).", "Together these used 17 vCPU-minutes."]}}